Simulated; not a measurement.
{"formula": "NdRh2P2", "space_group": "P4/nmm", "property": "surface energy and work function", "of": {"face": "(1 0 1)", "termination": "half a plane of Nd, with RhP at 0.92 Å beneath it as cut"}, "method": {"name": "r²SCAN on a slab", "program": "our DFT code", "known_error": "In our r²SCAN tests, work functions were 0.2 eV too low on average and up to 0.7 (37 faces of 16 crystals), and five elements' mean surface energies within 21% of measurement; compounds' are untested."}, "notes": ["The surface stress is rough: in our test on one face of a metal, it went from 0.8 to 1.9 N/m with the mesh and the thickness.", "The cut leaves half of one plane on each side, and a face that ends in a whole plane can have very different values.", "The cut breaks 23.1 Nd–Rh (3.19 to 3.22 Å), 13.9 Nd–P (3.11 to 3.16 Å), 9.2 Rh–P (2.33 to 2.46 Å) and 4.6 Rh–Rh (2.94 Å) bonds per nm², for the two new faces together.", "The slab is bare and stoichiometric. A learned potential (PET-OMat) chose its cut and starting positions, from which r²SCAN relaxed it. A reconstruction may have been missed, and no other thickness was tried.", "The remaining notes are on the crystal's structure and ground state.", "Nd is calculated as trivalent, with its 4f electrons held in the core, so their moment and levels are left out. Its PAW file is pslibrary's, regenerated with an added f projector that was set by agreement with VASP."], "caution": "The crystal's structure or ground state is in some doubt; see the notes after the results.", "structure": {"origin_choice": 2, "cell": {"a": 4.158, "c": 9.539}, "sites": [["Nd", "2c", 0.25, 0.25, 0.2582], ["Rh", "2a", 0.75, 0.25, 0], ["Rh", "2c", 0.25, 0.25, 0.6108], ["P", "2b", 0.75, 0.25, 0.5], ["P", "2c", 0.25, 0.25, 0.862]], "relaxed_in": "r²SCAN", "starting_structure": "a calculated one from the Materials Project", "slab": {"atoms": 30, "thickness_A": 11.4, "surface_cell": {"a": 4.16, "b": 10.41, "gamma": 90.0}}}, "values": {"surface_energy_J_per_m2": 1.24, "work_function_eV": 2.97, "tensile_surface_stress_averaged_over_directions_N_per_m": 1.9, "outer_atoms_move_out_from_slab_middle_A": {"Nd": -0.23}}, "ground_state": {"method": "r²SCAN", "program": "our DFT code", "energy_above_hull_meV_per_atom": 8, "magnetic_order_without_4f_moments": "none"}, "notes_on_the_results": {"notes": ["Another cut of this face gives 1.16 J/m².", "The remaining notes are on the crystal's structure and ground state.", "Learned potentials relaxed some other structures of this formula and put them higher, and DFT didn't calculate them, so one may still be lower."]}, "run_times": {"this_property": ["The learned potential PET-OMat, first guess at the structure, which DFT may not use (10 atoms): 11 s on 4 vCPUs (AMD EPYC).", "The learned potential PET-OMat, screening and relaxations of candidate slabs, 3 runs (at most 112 atoms): from 45 s (1 face) to 4.5 min (13 faces) on 16 vCPUs (AMD EPYC), summing to 6.1 min.", "Our DFT code, r²SCAN relaxation in a fixed cell, 5 runs (cell with vacuum): from 21 s (20 atoms, 81 k-points, 4 steps) to 45 s (40 atoms, 49 k-points, 6 steps) on 16 vCPUs (AMD EPYC), summing to 3.1 min.", "Our DFT code, r²SCAN single point, 9 runs: from 9 s (10 atoms, 1,183 k-points) to 53 s (40 atoms, 100 k-points, cell with vacuum) on 16 vCPUs (AMD EPYC), summing to 4.5 min.", "Together these used 3.7 vCPU-hours.", "These runs were for 5 cuts of its faces together."]}}